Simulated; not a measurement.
{"property": "how strain changes a hop's barrier", "host": "monoclinic ZrO2", "formula": "ZrO2", "defect": "an interstitial Ag", "symbol": "Ag_i", "method": "Plane-wave PAW DFT, in a supercell of 144 sites with one k-point away from Γ, Gaussian smearing of 0.01 eV and no symmetry, at 0 K and without vibrations, dispersion or spin–orbit coupling. The starts are the lowest form and the highest saddle of the lowest path for long-range travel that a search with elastic bands had found in r²SCAN, without strain and with an older build. r²SCAN relaxed the atoms to 0.005 eV/Å without strain, and to 0.01 at each strain of the series. The saddle, to twice those forces, came from a minimum-mode search that tested its curvature and order once but not its ends, and was mostly followed by relaxations across that mode and our own Newton steps along it. HSE06 and PBEsol each moved the atoms again, without strain. Each method has its own lattice and elastic constants, and its cutoff's middle is 570 eV in r²SCAN, 510 eV in HSE06 and 510 eV in PBEsol. Each relaxed cell was searched for lower electronic states. A strained one starts from the unstrained structure and magnetic order, so another form may come lower under strain. Dipoles come from the stress less the perfect supercell's, averaged over the defect's own symmetry. Charged formation energies have Kumagai and Oba's correction, with r²SCAN's static permittivity and its slope in the strain. Their dipoles take the band edge's own slope, in place of the program's estimated offset. A barrier is a plain difference of energies.", "known_error": "This kind missed its check against measurements. The main methods missed five measured migration volumes, all small, by 93% of their mean size on average. Only one was in a host with a gap, germanium, where r²SCAN has the right sign but over twice the size. No saddle's anisotropy was checked. A migration volume can depend on the supercell's size, mostly in oxides and Ge. In r²SCAN a larger supercell changed 13 of 77 migration volumes by over 10% and 0.5 Å³, with a median of 19% among those. Ten of them were among the 32 in oxides, and two among the five in Ge.", "definitions": "Strain and stress are positive in tension. The conventional cell's a lies along x and its b in the plane of x and y, and tensors are listed as xx, yy, zz, yz, xz and xy. The elastic dipole is minus the formation energy's slope in the strain, with the atoms' chemical potentials fixed. The relaxation volume is that energy's slope in the pressure, where 1 Å³ is 6.24 meV/GPa. It's the crystal's change of volume at a fixed number of sites. An atom's listed neighbours are only its nearest, and may leave out bonds that are over about a tenth longer. A charged defect's values depend on where its electrons go, and have the Fermi level tied to the valence band's top unless they name the conduction band. Where a strain splits either edge, dipoles and slopes take its mean. The barrier is the saddle's energy over the lowest form's, which needn't lie beside it, and leaves out the defect's formation. The migration dipole is the saddle's less the mean over the lowest form's orientations, and a positive migration volume means that pressure raises the barrier. Under biaxial strain the crystal is a film on the named plane with a free face, and under uniaxial stress a bar along the named direction with free sides, both by linear elasticity.", "notes": ["Another saddle on the path lay within 0.15 eV of this one, and could become the highest under strain.", "Another path's top lay within 0.15 eV of this saddle, and could come lower under strain.", "This charge needn't be the stable one at a given Fermi level.", "At a biaxial strain of +2% in r²SCAN, the saddle may have changed its form, as an atom moved 0.32 Å."], "host_crystal": {"space_group": "P2_1/c", "a_b_c_Å": {"r²SCAN": [5.153, 5.225, 5.33], "HSE06": [5.15, 5.197, 5.323], "PBEsol": [5.128, 5.211, 5.296]}, "β_in_r²SCAN_degrees": 99.4, "volume_per_atom_Å3": {"r²SCAN": 11.8, "HSE06": 11.71, "PBEsol": 11.63}, "bulk_modulus_GPa": {"r²SCAN": 176, "HSE06": 203, "PBEsol": 170}, "elastic_constants_in_r²SCAN_GPa": {"C11": 320, "C12": 175, "C13": 88, "C15": 48, "C22": 399, "C23": 166, "C25": -6, "C33": 248, "C35": 9, "C44": 86, "C46": -10, "C55": 89, "C66": 130}, "band_gap_eV": {"r²SCAN": 4.15, "HSE06": 5.3, "PBEsol": 3.59}, "gap_under_pressure_meV_per_GPa": {"r²SCAN": 0.8, "HSE06": -3.6, "PBEsol": 6.0}}, "lowest_form": {"charge": 1, "net_spin_μB": 0, "structure_in_r²SCAN": {"point_group_within_0.1_Å": "1", "in_words": "One Ag lies between the sites, with 3 O at 2.13 to 2.21 Å, 2 O at 2.43 Å, 2 Zr at 2.60 to 2.67 Å and 2 Zr at 2.85 to 2.91 Å. The host's other largest moves are O by 0.35 Å and O by 0.33 Å.", "nearest_atoms_Å": ["Ag 0.00 0.00 0.00", "O 0.65 1.38 -1.49", "O 1.22 -1.70 -0.51", "O -1.87 -0.98 0.64", "O 0.00 2.03 1.33", "O 0.54 -0.61 2.29", "Zr -1.28 0.54 2.19", "Zr 2.40 0.08 -1.17", "Zr -0.70 -2.68 -0.68", "Zr -0.74 2.74 -0.62"]}, "Bader_charges_and_volumes_in_r²SCAN": "Ag +0.53 e and 13.7 Å³; the perfect host's O -1.34 e and 12.7 Å³; the perfect host's Zr +2.69 e and 10.0 Å³", "elastic_dipole_eV": {"r²SCAN": [10.4, 16.5, 12.8, 1.1, -3.9, -1.5], "HSE06": [11.1, 16.7, 14.4, 1.1, -4.0, -1.5], "PBEsol": [9.4, 15.7, 11.4, 1.3, -3.6, -1.3]}, "relaxation_volume_Å3": {"r²SCAN": 11.8, "HSE06": 11.2, "PBEsol": 11.2}, "relaxation_volume_with_the_Fermi_level_at_the_conduction_band_Å3": {"r²SCAN": 11.9, "HSE06": 10.6, "PBEsol": 12.1}}, "saddle": {"charge": 1, "net_spin_μB": 0, "structure_in_r²SCAN": {"point_group_within_0.1_Å": "1", "in_words": "One Ag lies between the sites, with 3 O at 2.05 to 2.18 Å, 1 O at 2.37 Å and 5 Zr at 2.69 to 2.86 Å. One Zr lies between the sites, with 3 O at 1.95 to 2.03 Å and 2 O at 2.21 to 2.28 Å. A site of Zr, which in the perfect crystal has 7 neighbours at a mean 2.16 Å, is empty, with 6 O at 2.18 to 2.32 Å and 1 O at 2.48 Å from its middle. The host's other largest moves are O by 0.52 Å and O by 0.45 Å.", "nearest_atoms_Å": ["Zr 0.42 0.00 -1.50", "Ag -0.17 -0.26 2.17", "O 1.52 -0.94 -0.20", "O 1.01 1.87 -1.44", "O -0.99 -1.32 -2.13", "O 0.81 1.23 1.16", "O 1.21 -1.91 2.18", "O -1.81 -1.23 3.23", "O 1.66 -1.37 -2.71", "O -1.28 1.26 -2.36", "O -1.93 1.43 0.43", "O -1.47 -1.49 0.61", "Zr 2.43 -0.14 1.52", "Zr -1.17 0.29 4.68", "Zr -0.71 -2.96 1.93", "Zr -0.69 2.45 1.92", "Zr -2.95 -0.16 1.50"]}, "Bader_charges_and_volumes_in_r²SCAN": "Ag +0.53 e and 13.9 Å³; Zr +2.64 e and 11.0 Å³", "elastic_dipole_eV": {"r²SCAN": [20.8, 25.4, 19.2, -1.6, 2.5, 2.5], "HSE06": [21.8, 26.1, 20.8, -1.2, 2.4, 3.0], "PBEsol": [19.0, 24.2, 17.4, -1.8, 2.3, 1.9]}, "relaxation_volume_Å3": {"r²SCAN": 17.6, "HSE06": 17.0, "PBEsol": 16.5}, "relaxation_volume_with_the_Fermi_level_at_the_conduction_band_Å3": {"r²SCAN": 17.7, "HSE06": 16.4, "PBEsol": 17.5}}, "hop": {"largest_moves_between_its_ends": "Zr by (0.8, -0.3, -1.1) Å", "barrier_eV": {"r²SCAN": 2.36, "HSE06": 2.36, "PBEsol": 2.28}, "migration_dipole_eV": {"r²SCAN": [10.4, 8.9, 6.4, -1.6, 6.4, 2.5], "HSE06": [10.7, 9.5, 6.5, -1.2, 6.4, 3.0], "PBEsol": [9.6, 8.5, 6.0, -1.8, 5.9, 1.9]}, "migration_volume_Å3": {"r²SCAN": 5.8, "HSE06": 5.8, "PBEsol": 5.4}, "slopes_of_the_barrier": {"meV_per_%_of_biaxial_strain": {"(0 0 1)": {"r²SCAN": -106, "HSE06": -114, "PBEsol": -103}}, "meV_per_%_of_strain_under_uniaxial_stress": {"[1 0 0]": {"r²SCAN": -27, "HSE06": -28, "PBEsol": -24}}}, "classical_rates_with_an_assumed_prefactor_of_1e13_per_s": {"at_400_°C": {"log10_of_hops_per_s": {"r²SCAN": -4.7, "HSE06": -4.7, "PBEsol": -4.1}, "factor_at_1_GPa_of_pressure": {"r²SCAN": 0.54, "HSE06": 0.53, "PBEsol": 0.56}, "range_of_the_methods_in_decades": 0.6}}}, "agreement_of_the_methods": "Each of the defect's volumes and slopes has 3 methods. Of the 7 that aren't close to zero, they agree on every sign, and their range is a median 8% of the largest size.", "series_in_r²SCAN": {"hydrostatic_pressure": {"volume_change_%": [-1.5, 0.0, 1.5], "pressure_GPa": [2.44, 0.0, -2.84], "lowest_form": {"mean_distance_from_Ag_to_its_3_nearest_O_Å": [2.156, 2.166, 2.176]}, "saddle": {"mean_distance_from_Ag_to_its_3_nearest_O_Å": [2.118, 2.127, 2.138]}, "barrier_eV": [2.452, 2.363, 2.268]}, "biaxial_strain_on_(0 0 1)": {"strain_%": [-2.0, -1.0, 0.0, 1.0, 2.0], "stress_GPa": [-7.99, -4.03, 0.0, 3.92, 7.67], "volume_change_per_unit_strain": 0.99, "lowest_form": {"mean_distance_from_Ag_to_its_3_nearest_O_Å": [2.166, 2.166, 2.166, 2.167, 2.17]}, "saddle": {"mean_distance_from_Ag_to_its_3_nearest_O_Å": [2.125, 2.124, 2.127, 2.133, 2.137]}, "barrier_eV": [2.607, 2.476, 2.363, 2.261, 2.112]}, "uniaxial_stress_along_[1 0 0]": {"strain_%": [-1.0, 0.0, 1.0], "stress_GPa": [-2.08, 0.0, 2.22], "volume_change_per_unit_strain": 0.52, "lowest_form": {"mean_distance_from_Ag_to_its_3_nearest_O_Å": [2.16, 2.166, 2.172]}, "saddle": {"mean_distance_from_Ag_to_its_3_nearest_O_Å": [2.12, 2.127, 2.135]}, "barrier_eV": [2.39, 2.363, 2.336]}}, "run_times": ["r²SCAN relaxation and search for lower states of the perfect supercell, in the DFT code (144 atoms): 147 s on 8 vCPUs (AMD EPYC).", "r²SCAN relaxation and search for lower states, in the DFT code (145 atoms): 655 s on 8 vCPUs (Intel Xeon).", "r²SCAN relaxations and searches for lower states under strain of the perfect supercell, in the DFT code, 3 runs (144 atoms): 333 to 593 s each on 8 vCPUs (AMD EPYC).", "r²SCAN relaxations and searches for lower states under strain, in the DFT code (145 atoms): 4,176 s on 8 vCPUs (Intel Xeon).", "r²SCAN saddle search and search for lower states, in the DFT code (145 atoms): 2,852 s on 8 vCPUs (Intel Xeon).", "r²SCAN saddle searches and searches for lower states under strain, in the DFT code (145 atoms): 7,796 s on 8 vCPUs (Intel Xeon).", "HSE06 relaxation and search for lower states of the perfect supercell, in the DFT code (144 atoms): 37 s on one H200.", "HSE06 relaxation and search for lower states, in the DFT code (145 atoms): 847 s on 16 vCPUs (AMD EPYC).", "HSE06 saddle search and search for lower states, in the DFT code (145 atoms): 1,738 s on 16 vCPUs (Intel Xeon).", "PBEsol relaxation and search for lower states of the perfect supercell, in the DFT code (144 atoms): 89 s on 8 vCPUs (AMD EPYC).", "PBEsol relaxation and search for lower states, in the DFT code (145 atoms): 247 s on 8 vCPUs (Intel Xeon).", "PBEsol saddle search and search for lower states, in the DFT code (145 atoms): 430 s on 8 vCPUs (Intel Xeon)."]}